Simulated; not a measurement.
{"formula": "Y2RuZn2", "space_group": "Immm", "property": "orbital make-up of the electronic states", "method": {"name": "r²SCAN, with Löwdin's projections of the states", "program": "our DFT code", "known_error": "In our tests on 61 crystals, our DFT code and VASP agreed within 0.05 eV on a centre and 1 point on a share nine times in ten, but another choice of orbitals often changes a share by 10 to 60% of itself, and typically moves a centre by 0.1 eV, or by 0.3 for an early metal's d and 0.7 for a metal's p."}, "notes": ["Our DFT code projects the states on free atoms' orbitals, made orthogonal by Löwdin's method, and our own script averages over energy, so counts and shares are approximate.", "A shell's centre is the mean energy of the middle 80% of its filled states, over all its element's atoms, and its marks are the means around their 10% and 90% points. Its count includes its share of the bonds, so a formally empty shell has one too.", "In our tests against measurement (in arXiv:1505.05245 and arXiv:2007.11150), r²SCAN put the d states of Zn and Cd 1.6 to 3.2 eV too high.", "Energies are from the Fermi level, and states are counted down to −12 eV, or −17 for Y 4d and Zn 3d. A shell may have gaps between its marks, so its centre is a mean and needn't be a level. Weight in a distant band can pull a mark far out, and the centre too.", "Densities of states are of both spins, and are converged to about 5%, except beside narrow peaks and in dips. Those at the Fermi level are averaged over about 0.1 eV, so beside a steep edge they take in its tail.", "The rest of the states lies in shells that aren't named, such as most elements' outer s, or in no orbital, as between the atoms. Most metals' empty p shells aren't projected on, so their neighbours' counts and shares take in part of that weight.", "The d shell of Y is wide enough to take in part of the neighbours' states, so its weight in the filled states and at the Fermi level can be too high."], "structure": {"cell": {"a": 4.711, "b": 4.778, "c": 8.956}, "sites": [["Y", "4i", 0, 0, 0.3148], ["Ru", "2b", 0, 0.5, 0.5], ["Zn", "4g", 0, 0.2494, 0]], "relaxed_in": "r²SCAN", "starting_structure": "a calculated one from the Alexandria database"}, "values": {"filled_shells": {"Y 4d": {"electrons_per_atom": 2.3, "centre_eV": -1.82, "lower_mark_eV": -4.9, "upper_mark_eV": -0.3}, "Ru 4d": {"electrons_per_atom": 7.7, "centre_eV": -1.72, "lower_mark_eV": -3.0, "upper_mark_eV": -0.8}, "Zn 3d": {"electrons_per_atom": 9.9, "centre_eV": -7.32, "lower_mark_eV": -7.9, "upper_mark_eV": -6.9}}, "states_at_the_fermi_level_per_eV_per_atom": 0.61, "mean_states_per_eV_per_atom_in_ranges_from_the_fermi_level": {"−1.5 to 0 eV": 0.84, "−0.3 to 0 eV": 0.66, "0 to 0.3 eV": 0.58, "0 to 1.5 eV": 0.55}, "shares_at_the_fermi_level_percent": {"Y 4d": 48, "Ru 4d": 21, "Zn 3d": 1, "the rest": 30}, "states_at_the_fermi_level_per_eV_per_atom_of_its_element": {"Y 4d": 0.73, "Ru 4d": 0.65, "Zn 3d": 0.015}}, "ground_state": {"method": "r²SCAN", "program": "our DFT code", "energy_above_hull_meV_per_atom": 41, "magnetic_order": "none"}, "repeats": [{"of": "the analysis of the shells", "report": ["Our own script projected VASP's r²SCAN states of our DFT code's structure on free atoms' orbitals, made orthogonal by Löwdin's method, so counts and shares are approximate.", "Filled states per atom, of the shells that this analysis covers, with their centre, and in brackets their mean energies around the 10% and the 90% mark: Y 4d, 2.2 electrons at −1.81 eV (−4.88 to −0.30); Ru 4d, 7.7 electrons at −1.71 eV (−2.97 to −0.81); Zn 3d, 9.9 electrons at −7.32 eV (−7.86 to −6.88).", "Energies are from the Fermi level, and states are counted down to −12 eV, or −17 for Y 4d and Zn 3d. A shell may have gaps between its marks, and a little weight in a distant band can pull either one far out. The d shell of Y is wide enough to take in part of its neighbours' states, so its count can be too high."]}, {"of": "the analysis of the Fermi level", "report": ["Our own script projected VASP's r²SCAN states of our DFT code's structure on free atoms' orbitals, made orthogonal by Löwdin's method, so counts and shares are approximate.", "States at the Fermi level, per eV and per atom of each element: Y 4d 0.708, Ru 4d 0.638 and Zn 3d 0.015. So the states there are 47% Y 4d, 21% Ru 4d, 1% Zn 3d and 31% in other orbitals. The d shell of Y is wide enough to take in part of its neighbours' states, so its share can be too high.", "All the states, of both spins, per eV and atom: 0.599 at the Fermi level. Below it they average 0.659 over 0.3 eV and 0.839 over 1.5 eV, and above it 0.574 and 0.546.", "Within 1.5 eV of the Fermi level, and averaged over about 0.1 eV, that density is highest (1.56) at −1.45 eV, and stays above half of that from −2.58 to −1.12 eV, which reaches beyond those 1.5 eV. It is lowest (0.48) at +0.65 eV."]}], "notes_on_the_results": {"notes": ["Within 1.5 eV of the Fermi level the density of states, per eV and atom and averaged over about 0.1 eV, is highest (1.57) at −1.45 eV. It stays above half of that from −2.58 to −1.12 eV, which reaches beyond those 1.5 eV. Within 1.5 eV of the Fermi level it is lowest (0.49) at +0.65 eV."]}, "run_times": {"this_property": ["Our DFT code, r²SCAN single point with density of states (5 atoms, 9×9×9 k-mesh, 16×16×16 k-mesh for the density of states): 16 s on 16 vCPUs (AMD EPYC)."]}}